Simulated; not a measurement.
{"formula": "Ti2ON", "space_group": "P4/mmm", "property": "core-level shift in X-ray photoemission", "of": {"line": "Ti 2p", "reference": "titanium, in space group 194"}, "method": {"name": "r²SCAN without spin–orbit coupling, with a core electron lifted to the Fermi level on one atom in a supercell of 64 atoms, and the valence electrons relaxed (ΔSCF), with collinear spins in the supercells of both the crystal and the reference. Our own script subtracts the reference crystal's result", "program": "VASP 6.6.1", "known_error": "Our only tests on magnets were ten lines of Fe, Co, Ni, NiO, Co₃Sn₂S₂, CuBi₂O₄ and VN (to which r²SCAN gives moments), of which divalent Cu's lay 1.5 eV below the measured one, and the others from 0.7 below to 0.4 above, while in ionic oxides without moments most lines were about 1 eV too high. Those tests allowed no spin in the references, or in crystals without moments."}, "notes": ["The sites of Ti are numbered as the structure lists them, and a value without a site is the mean over its atoms.", "A positive shift is a higher binding energy than the reference's. The initial-state part is from the level's depth in the ground state, and the screening part is positive where the hole is screened less well than in the reference. Satellites, vibrations and surfaces are left out.", "The reference was calculated at its measured structure."], "caution": "The crystal's structure or ground state is in some doubt; see the notes after the results.", "values": {"binding_energy_from_the_fermi_level_eV": 454.24, "binding_energy_shift_eV": 0.44, "initial_state_part_eV": 1.04, "screening_part_eV": -0.6, "binding_energy_from_the_fermi_level_by_site_eV": {"Ti1": 454.45, "Ti2": 454.04}, "binding_energy_shift_by_site_eV": {"Ti1": 0.65, "Ti2": 0.24}, "initial_state_part_by_site_eV": {"Ti1": 1.08, "Ti2": 1.0}, "screening_part_by_site_eV": {"Ti1": -0.43, "Ti2": -0.77}, "counted_from": "the Fermi level", "reference_counted_from": "the Fermi level"}, "structure": {"cell": {"a": 3, "c": 4.247}, "sites": [["Ti", "1a", 0, 0, 0], ["Ti", "1d", 0.5, 0.5, 0.5], ["O", "1b", 0, 0, 0.5], ["N", "1c", 0.5, 0.5, 0]], "relaxed_in": "r²SCAN", "starting_structure": "an ordered model of a disordered alloy, made by putting other elements into a structure from the Materials Project or the Crystallography Open Database and relaxing it with the learned potential PET-OMat"}, "ground_state": {"method": "r²SCAN", "program": "our DFT code", "energy_above_hull_meV_per_atom": 130, "magnetic_order": "antiferromagnetic", "kind_of_order_is_decided_in_this_method": false}, "notes_on_the_results": {"notes": ["The spins were started in the crystal's antiferromagnetic order. The calculated moment on Ti, if it is real, would split the line into a multiplet. That is left out, since the level is averaged over both spins, so a spectrum's tallest peak may lie elsewhere. The hole changes its atom's valence moment from 0.0 to 1.7 μB at Ti1 and from 0.2 to 1.8 μB at Ti2. A real line then has satellites, and this is the energy of its best screened part. With the hole, the moments of other atoms changed markedly, which they may have no time to do in photoemission, so the energy may be too low.", "In the reference, the hole changes its atom's moment from 0.0 to 2.2 μB, which is part of the screening there.", "The level's depth is from the crystal's own cell, and the screening part from two runs of the supercell with the same settings, with the hole and without. There the hole's atom is a species of its own, and the others may have softer PAW files. In the reference, the hole's atom was started with 2 μB, which lasts only with the hole, and the energy with the hole was minimised directly, since mixing can lose that moment. A first run of the crystal's hole at Ti1, continued from the ground state, left its atom with under 1 μB, so a second was made in the same way as the reference's. That one is 0.43 eV lower, and is the one taken. The times include both. Other atoms' moments differ from the ground state's by up to 0.2 μB in the new state, and the ground state wasn't tried from those, so part of the fall may not be the hole's own doing. A moment can lower a hole's energy by tenths of an eV, so this shift shouldn't be set beside one that was calculated without spin. No other start or filling of the orbitals was tried. With the hole, the reference's other atoms take moments of up to 0.4 μB, so its energy may depend somewhat on the supercell's size.", "The remaining notes are on the crystal's structure and ground state.", "The magnetic order is undecided, since the lowest states are too close to rank with confidence. Only some starts reach its moments, and DFT often gives such a metal moments that the real one lacks, so this one's may not be real."]}, "run_times": {"this_property": ["VASP, r²SCAN ground state with its core levels, 2 runs: 37 s (2 atoms, 6,776 k-points) and 7.5 min (8 atoms, 1,152 k-points, spin-polarised) on 16 vCPUs (AMD EPYC).", "VASP, r²SCAN ΔSCF core-level binding energy from a ground state and a core-hole run, 4 runs (spin-polarised): from 31 min to 2.1 h (both of those: 64 atoms, 36 k-points) on 16 vCPUs (AMD EPYC), summing to 5.0 h.", "Together these used 82 vCPU-hours.", "Its runs, timed or not, include those on its reference."]}}